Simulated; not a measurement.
{"formula": "Zn3(PO4)2", "space_group": "P-1", "property": "refractive index and optical absorption", "method": {"name": "r²SCAN by independent particles, moved to HSE06's gap, without excitons, local fields, phonons or spin–orbit coupling", "program": "dft", "known_error": "In our tests on 54 crystals with direct gaps over 1.2 eV, it missed the refractive index measured below the gap by 3% on average, while Abbe numbers were about a quarter too high, and absorption near the edge was often only half the measured."}, "notes": ["The remaining notes are on the crystal's structure and ground state.", "The gap in r²SCAN is typically 20 to 30% too narrow, by our tests."], "caution": "The crystal's structure or ground state is in some doubt; see the notes after the results.", "values": {"refractive_index_at_long_wavelengths": 1.7, "electronic_permittivity": 2.9, "refractive_index_at_589_nm": 1.72, "refractive_index_at_589_nm_by_polarisation": {"at 27° from c": 1.69, "at 33° from b": 1.72, "at 59° from b": 1.73}, "birefringence_at_long_wavelengths": 0.04, "birefringence_at_589_nm": 0.041, "abbe_number": 68, "onset_of_direct_absorption_at_1_per_μm_eV": 6.19, "onset_above_band_gap_eV": 0.91, "onset_of_direct_absorption_at_10_per_μm_eV": 7.31, "direct_absorption_at_589_nm_per_μm": 0, "efficiency_of_an_ideal_solar_cell_0.5_μm_thick_by_direct_absorption_percent": 0.0}, "structure": {"cell": {"a": 4.937, "b": 5.146, "c": 6.499, "alpha": 72.64, "beta": 86.34, "gamma": 67.51}, "sites": [["Zn", "1a", 0, 0, 0], ["Zn", "2i", 0.2859, 0.2448, 0.3113], ["P", "2i", 0.3524, 0.3654, 0.7749], ["O", "2i", 0.136, 0.6776, 0.669], ["O", "2i", 0.2364, 0.2274, 0.9902], ["O", "2i", 0.3462, 0.6261, 0.1797], ["O", "2i", 0.3944, 0.1626, 0.6311]], "relaxed_in": "r²SCAN", "starting_structure": "a calculated one from the Open Quantum Materials Database"}, "ground_state": {"method": "r²SCAN", "program": "dft", "energy_above_hull_meV_per_atom": 14, "magnetic_order": "none"}, "notes_on_the_results": {"notes": ["Every transition is moved up by 1.36 eV, which makes the least direct gap 5.54 eV, as in HSE06. The band gap in HSE06 is 5.28 eV, and without phonons nothing is absorbed between the two.", "The transition across r²SCAN's least direct gap, at Γ, is forbidden or nearly so: its Kane energy 2|p|²/m is under 0.01 eV. The first transition at that point whose mean Kane energy is 1 eV or more lies 1.06 eV higher.", "Direct absorption that is under 1 per μm, but can still matter in a thick piece, begins at the least direct gap of 5.54 eV.", "Some polarisation reaches 1 per μm at 6.07 eV, and at 6.55 eV all of them do, a spread of 0.48 eV. The first polarisation lies at 51° from b and the last at 20° from c, 85° apart.", "The onsets share the error of HSE06's gap. In our tests on crystals other than halides to which it gave 4 to 6 eV, HSE06 missed 14 measured band gaps by 0.4 eV on average, nearly always too narrow, and 28 edges of absorption by as much, either way.", "The remaining notes are on the crystal's structure and ground state.", "The crystal lies 14 meV per atom above another structure of this formula, a measured one (COD 1534346) in space group C2/c."]}, "run_times": {"this_property": ["HSE06 single point with band energies (13 atoms, 48 k-points, bands at 4 k-points): 17 s on 16 vCPUs (AMD EPYC).", "r²SCAN single point with independent-particle optics (13 atoms, 120 k-points, 60-point k-mesh for the optics, 82 bands, k·p interpolation between the k-points): 97 s on 4 vCPUs (Intel Xeon).", "r²SCAN single point with independent-particle optics (13 atoms, 120 k-points, 1 k-point for the optics, 22 empty bands): 31 s on 4 vCPUs (Intel Xeon).", "Together these used 13 vCPU-minutes."]}}